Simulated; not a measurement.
{"formula": "BiAlSe3", "space_group": "Ama2", "property": "Raman spectrum", "method": {"name": "harmonic modes at Γ, from force constants by displacements in r²SCAN+rVV10, and Born charges and Raman tensors by perturbation theory in r²SCAN, with Placzek's formula for a powder's areas at 532 nm and 300 K, off resonance", "program": "The DFT code, with our own scripts for the modes, their symmetries and their areas", "known_error": "In our tests on 40 insulators, half of 110 measured Raman lines were met within 1.4%, and nine in ten within 7%; the line of largest area was the one that is measured strongest in 8 of 10 crystals (whose spectra we took from memory), and no efficiency was set against a measured one."}, "notes": ["Strongest means of largest area. Widths aren't calculated, and a narrow line may stand taller.", "Only a few kinds of bond are examined in naming a mode's motion, so it may also stretch others.", "The vibrations are calculated without spin–orbit coupling, which can shift them with such heavy atoms.", "Stability away from Γ wasn't calculated.", "The remaining notes are on the crystal's structure and ground state.", "Without spin–orbit coupling, the gap in r²SCAN+rVV10 of a compound of Pb, Bi or Po can be far wider than the real one, as it is in PbTe and Bi₂Te₃.", "With spin–orbit coupling a gap in r²SCAN+rVV10 is usually too narrow, so it needn't be nearer the real one than the gap without."], "caution": "Some of these results are doubtful; see the notes after them.", "structure": {"cell": {"a": 4.016, "b": 22.27, "c": 6.526}, "sites": [["Bi", "4b", 0.25, 0.1628, 0], ["Al", "4b", 0.25, 0.3827, 0.0562], ["Se", "4b", 0.25, 0.0699, 0.7061], ["Se", "4b", 0.25, 0.286, 0.2143], ["Se", "4b", 0.25, 0.4079, 0.7059]], "relaxed_in": "r²SCAN+rVV10", "starting_structure": "a calculated one from the Alexandria database"}, "values": {"lines_allowed_by_symmetry": 27, "strongest_line_cm-1": 179, "strongest_line_percent_of_area": 30, "strongest_line_efficiency_1e-9_per_cm_per_sr": 3700, "total_efficiency_1e-9_per_cm_per_sr": 12000, "lines": [{"frequency_cm-1": 15, "symmetry": "A2", "area_percent_of_strongest": null, "kinetic_energy_and_motion": "Bi 52%, Se 44%"}, {"frequency_cm-1": 32, "symmetry": "B2", "area_percent_of_strongest": null, "kinetic_energy_and_motion": "Se 52%, Bi 40%"}, {"frequency_cm-1": 52, "symmetry": "A1", "area_percent_of_strongest": 44, "kinetic_energy_and_motion": "Bi 53%, Se 45%"}, {"frequency_cm-1": 68, "symmetry": "A1", "area_percent_of_strongest": 73, "kinetic_energy_and_motion": "Se 72%, Al 16%"}, {"frequency_cm-1": 70, "symmetry": "B2", "area_percent_of_strongest": 3, "kinetic_energy_and_motion": "Se 68%, Bi 19%"}, {"frequency_cm-1": 73, "symmetry": "A2", "area_percent_of_strongest": 15, "kinetic_energy_and_motion": "Se 48%, Bi 38%"}, {"frequency_cm-1": 75, "symmetry": "B1", "area_percent_of_strongest": 3, "kinetic_energy_and_motion": "Se 44%, Bi 43%"}, {"frequency_cm-1": 97, "symmetry": "A1", "area_percent_of_strongest": 2, "kinetic_energy_and_motion": "Se 58%, Bi 36%"}, {"frequency_cm-1": 103, "symmetry": "B2", "area_percent_of_strongest": "<1", "kinetic_energy_and_motion": "Se 70%, Bi 26%"}, {"frequency_cm-1": 108, "symmetry": "A2", "area_percent_of_strongest": "<1", "kinetic_energy_and_motion": "Se 87%"}, {"frequency_cm-1": 108, "symmetry": "B1", "area_percent_of_strongest": 10, "kinetic_energy_and_motion": "Se 89%"}, {"frequency_cm-1": 133, "symmetry": "A2", "area_percent_of_strongest": "<1", "kinetic_energy_and_motion": "Se 95%"}, {"frequency_cm-1": 133, "symmetry": "B1", "area_percent_of_strongest": 4, "kinetic_energy_and_motion": "Se 93%"}, {"frequency_cm-1": 137, "symmetry": "A1", "area_percent_of_strongest": 5, "kinetic_energy_and_motion": "Se 66%, Bi 33%"}, {"frequency_cm-1": 138, "symmetry": "B2", "area_percent_of_strongest": 10, "kinetic_energy_and_motion": "Se 60%, Bi 39%"}, {"frequency_cm-1": 147, "symmetry": "B2", "area_percent_of_strongest": 5, "kinetic_energy_and_motion": "Se 78%, Bi 19%"}, {"frequency_cm-1": 149, "symmetry": "A1", "area_percent_of_strongest": 2, "kinetic_energy_and_motion": "Se 96%"}, {"frequency_cm-1": 179, "symmetry": "A1", "area_percent_of_strongest": 100, "kinetic_energy_and_motion": "Se 86%"}, {"frequency_cm-1": 180, "symmetry": "B2", "area_percent_of_strongest": 30, "kinetic_energy_and_motion": "Se 89%"}, {"frequency_cm-1": 192, "symmetry": "B2", "area_percent_of_strongest": 1, "kinetic_energy_and_motion": "Se 97%"}, {"frequency_cm-1": 194, "symmetry": "A1", "area_percent_of_strongest": 11, "kinetic_energy_and_motion": "Se 93%"}, {"frequency_cm-1": 275, "symmetry": "B1", "area_percent_of_strongest": "<1", "kinetic_energy_and_motion": "Al 76%, Se 24%; stretches Al–Se"}, {"frequency_cm-1": 277, "symmetry": "A2", "area_percent_of_strongest": 3, "kinetic_energy_and_motion": "Al 75%, Se 25%; stretches Al–Se"}, {"frequency_cm-1": 333, "symmetry": "B2", "area_percent_of_strongest": 3, "kinetic_energy_and_motion": "Al 79%, Se 20%; stretches Al–Se"}, {"frequency_cm-1": 340, "symmetry": "A1", "area_percent_of_strongest": 2, "kinetic_energy_and_motion": "Al 79%, Se 19%; stretches Al–Se"}, {"frequency_cm-1": 396, "symmetry": "A1", "area_percent_of_strongest": 6, "kinetic_energy_and_motion": "Al 85%; stretches Al–Se"}, {"frequency_cm-1": 398, "symmetry": "B2", "area_percent_of_strongest": 1, "kinetic_energy_and_motion": "Al 85%; stretches Al–Se"}], "optical_modes_by_where_symmetry_allows_them": {"Raman": "5A2", "Raman and infrared": "9A1 + 4B1 + 9B2"}, "mean_electronic_permittivity": 7.56}, "ground_state": {"method": "r²SCAN+rVV10", "program": "dft", "energy_above_hull_meV_per_atom": 32, "magnetic_order": "none"}, "notes_on_the_results": {"notes": ["Its lines under 50 cm⁻¹ aren't counted among the strongest, in the shares or in the efficiencies. They lie close to the laser's own line, and their areas go nearly as the inverse square of an unsure frequency. As calculated, and in percent of the strongest line above 50 cm⁻¹, those areas are 172 at 15 and 4 at 32 cm⁻¹.", "The line at 68 cm⁻¹ is 73% as strong as the strongest, so the calculation's error could make them change places.", "A spectrum might not resolve the strongest and the line at 179.9 cm⁻¹. As one line, they would have an efficiency of 4751 × 10⁻⁹ per cm and steradian, but only vibrations that symmetry makes equal count as one line here.", "In the vibration at 179 cm⁻¹, with the largest move of an atom taken as 0.1 Å, the first-order changes of length include +0.01 to +0.07 Å for Al–Se (2.35 to 2.47 Å long, and changing most at 2.39) and −0.08 to +0.12 Å for Bi–Se (2.82 to 3.08 Å long, and changing most at 2.82).", "For the three strongest lines above 50 cm⁻¹, the sites with at least 15% of the kinetic energy are: Se1 (47%), Se2 (23%) and Se3 (17%) in the A1 line at 179 cm⁻¹; Se1 (38%), Se2 (34%) and Al (16%) in the A1 line at 68 cm⁻¹; Bi (53%) and Se3 (33%) in the A1 line at 52 cm⁻¹. An element's sites are numbered in the structure's order.", "With a least direct gap of only 2.14 eV in r²SCAN+rVV10, the Raman strengths are rough, and in our test a gap of 1.2 eV gave ZnO the wrong strongest line. They grow fast as a gap narrows, so any error in the gap shows in them, and a laser of 2.33 eV that is near the real gap, or above it, gives other strengths, by resonance.", "The lowest frequency is too near zero to tell whether the crystal would distort, since for such a vibration a real one under 20 cm⁻¹ can't be told from an imaginary one.", "Polar modes are given at their transverse frequencies, with only the Raman area that is scattered within about 15 cm⁻¹ of those. Their longitudinal and oblique waves scatter at other frequencies, up to 426 cm⁻¹, and are left out of the lines, the total and the shares.", "The remaining notes are on the crystal's structure and ground state.", "In a separate calculation of its elastic constants at 0 K, a strain lowered the structure's energy, so it came out mechanically unstable. These values are for it undistorted."]}, "run_times": {"this_property": ["r²SCAN+rVV10 finite-difference Γ-point phonons with their ground state (10 atoms, 60 k-points): 7.7 min on 4 vCPUs (Intel Xeon Platinum 8488C).", "r²SCAN DFPT permittivity and Born charges with their ground state (10 atoms, 60 k-points, further k-points of its own for the field's response): 22 s on 16 vCPUs (AMD EPYC).", "r²SCAN DFPT Raman tensors and χ⁽²⁾ with their ground state (10 atoms, 36 k-points, 243-point k-mesh for the density and further k-points of its own for the field's response): 8.8 min on 16 vCPUs (Intel Xeon).", "Together these used 3.0 vCPU-hours."]}}